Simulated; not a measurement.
{"formula": "La2TiO5", "space_group": "Pnma", "property": "point defect", "of": {"defect": "O vacancy", "site": ["O", "4c", 0.2618, 0.25, 0.3758]}, "method": {"name": "DD-RSH-CAM supercell at one k-point, with the atoms held where r²SCAN left them after a search in PBEsol, and corrected for its size", "program": "VASP 6.6.1, with our DFT code for the band gap and the permittivities, and pydefect 0.10.1 for the correction", "known_error": "Seven anion vacancies' levels were 0.2 eV from measured ones on average."}, "notes": ["VASP then ran DD-RSH-CAM on three of the defect's structures and on the perfect cell, with the atoms held. Those are the states that were stable in r²SCAN or might become so, and the hybrid hasn't tested any other charge. The valence-band top is the perfect cell's highest level, moved by r²SCAN's step from its k-point to the true top, and the gap of 6.8 eV is DD-RSH-CAM's by our DFT code. DD-RSH-CAM's share of exact exchange falls from 100% at short range to 24% at long range, which is the inverse of the crystal's electronic permittivity, and is half way between at 0.3 Å. Where a band edge is made of d levels whose shell isn't full, DD-RSH-CAM's gap can be far too wide: by 1 to 3 eV in the monoxides from MnO to NiO (Liu et al., 2020, J. Phys.: Condens. Matter 32, 015502). In our tests it is 0.7 eV too wide in TiO₂, whose shell is empty, and in LiCoO₂, whose cobalt has no moment, it is 6.5 eV where HSE06 gives 4.2.", "The remaining notes are on the crystal's structure and ground state.", "In a wide-gap oxide of Ti, V, Nb, Ta, Mo or W, the gap in r²SCAN is typically 0 to 15% below the measured edge of absorption, by our tests."], "caution": "Some of these results are doubtful; see the notes after them.", "structure": {"cell": {"a": 11.038, "b": 3.929, "c": 11.431}, "sites": [["La", "4c", 0.096, 0.25, 0.2157], ["La", "4c", 0.1364, 0.25, 0.5608], ["Ti", "4c", 0.1935, 0.25, 0.8722], ["O", "4c", 0.0385, 0.25, 0.8299], ["O", "4c", 0.2264, 0.25, 0.0337], ["O", "4c", 0.2618, 0.25, 0.3758], ["O", "4c", 0.2811, 0.25, 0.7298], ["O", "4c", 0.4915, 0.25, 0.102]], "relaxed_in": "r²SCAN", "starting_structure": "a measured one from the Crystallography Open Database"}, "values": {"host_band_gap_eV": 6.77, "stable_charges": [2, 0], "further_charges_may_be_stable": true, "transition_levels": [{"charges": "+2/0", "above_valence_band_eV": 5.08, "below_conduction_band_eV": 1.69}]}, "ground_state": {"method": "r²SCAN", "program": "our DFT code", "energy_above_hull_meV_per_atom": 0, "magnetic_order": "none"}, "notes_on_the_results": {"notes": ["Charges from +2 to 0 were calculated, in a supercell of 96 atoms whose images lie 11.0 Å apart. There, at one mean-value k-point, away from Γ, VASP relaxed nine defect structures with PBEsol, and then, with r²SCAN, the best at each charge that the defect held. A relaxation stops, often at its first step in the second functional, once it is predicted to gain under 4 meV more in the first or 8 meV in the second, and that gain is counted. One that runs out of steps may have up to 50 meV left. The size correction (after Kumagai and Oba) uses a static permittivity of 15 to 72 by axis. Of three sites it is on the one that is lowest at a charge of +2, by 0.81 and 0.83 eV in PBEsol. Its other charges were started only there, and on another site its levels may differ. Of the five sites that O has, only three were calculated.", "As the Fermi level rises through the gap, the defect's charge goes from +2 to 0. (+2/0) lies 5.08 eV above the valence-band top and 1.69 eV below the conduction-band bottom. It takes more than one electron at once, but there the charge +1 lies 0.04 eV higher, so near that a negative U isn't shown. No negative state was found to be stable in the gap.", "Counting from the valence-band top, the study from r²SCAN's energies, in HSE06's gap of 5.1 eV, has (+2/+1) at 4.04 eV; (+1/0) at 4.04 eV. That puts (+2/+1) 1.08 eV and (+1/0) 1.08 eV below HSE06's conduction-band bottom.", "At a charge of +2, its 2 nearest Ti (at first 2.03 Å away) move about 0.25 Å outwards. At a charge of 0, its 2 nearest Ti (at first 2.03 Å away) move about 0.15 Å outwards.", "No run was made at a negative charge, since the search stops where PBEsol shows no level of the defect's own for more electrons, so such a state isn't ruled out."]}, "run_times": {"this_property": ["Our DFT code, r²SCAN DFPT permittivity and Born charges with their ground state (32 atoms, 20 k-points, further k-points of its own for the field's response): 28 s on 16 vCPUs (AMD EPYC).", "Our DFT code, RPA@r²SCAN dielectric matrix at one q-point with its ground state (32 atoms, 2 k-points, 2,068 empty bands, 150 eV screening cutoff): 1.9 min on 16 vCPUs (AMD EPYC).", "Our DFT code, DD-RSH-CAM single point (32 atoms, 12 k-points): 3.2 min on 16 vCPUs (AMD EPYC).", "Our DFT code, DD-RSH-CAM's screened stand-in single point with band energies (32 atoms, 12 k-points, bands at 2 k-points): 4.1 min on 16 vCPUs (AMD EPYC).", "Our DFT code, r²SCAN single point (32 atoms, 20 k-points): 21 s on 4 vCPUs (AMD EPYC).", "Our DFT code, HSE06 single point with band energies (32 atoms, 12 k-points, bands at 2 k-points): 4.9 min on 16 vCPUs (AMD EPYC).", "Our DFT code, r²SCAN single point with band energies (32 atoms, 48 k-points, bands at 4 k-points): 12 s on 16 vCPUs (AMD EPYC).", "Our DFT code, r²SCAN DFPT Γ-point phonons, permittivity and Born charges with their ground state (32 atoms, 20 k-points, further k-points of its own for the field's response): 1.9 min on 16 vCPUs (AMD EPYC).", "pydefect, finite-size charge corrections, 10 runs: 2 to 5 s each on 4 vCPUs (AMD EPYC), summing to 38 s.", "Its runs, timed or not, include those on the perfect crystal, and the semilocal search for the defect's structures."]}}